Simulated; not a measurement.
{"formula": "La2RuSn2", "space_group": "C2/m", "property": "band gap", "method": {"name": "HSE06, without phonons or spin–orbit coupling", "program": "dft", "known_error": "In our tests HSE06 closed several narrow gaps, of up to 0.3 eV, and an optical one of 0.75 eV. A zero can also be false where the real crystal has a lower symmetry."}, "caution": "The crystal's structure or ground state is in some doubt; see the notes after the results.", "values": {"band_gap_eV": 0.0}, "structure": {"cell": {"a": 11.783, "b": 4.696, "c": 11.538, "beta": 120.52}, "sites": [["La", "4i", -0.0087, 0, 0.1661], ["La", "4i", 0.1856, 0, 0.603], ["Ru", "4i", 0.2764, 0, 0.1167], ["Sn", "4i", 0.3419, 0, 0.9265], ["Sn", "4i", 0.4976, 0, 0.6327]], "relaxed_in": "r²SCAN", "starting_structure": "a guess, made by putting other elements into a structure that a learned potential had relaxed, and scaling its cell"}, "ground_state": {"method": "r²SCAN", "program": "dft", "energy_above_hull_meV_per_atom": 76, "band_gap_eV": 0.0, "band_gap_with_spin_orbit_eV": 0.0, "magnetic_order": "ferromagnetic", "kind_of_order_is_decided_in_this_method": false}, "notes_on_the_results": {"notes": ["Neither spin has a gap at the Fermi level in HSE06.", "The remaining notes are on the crystal's structure and ground state.", "The magnetic order is undecided, since the lowest states are too close to rank with confidence. DFT often gives a metal weak moments that the real one lacks, so this one's may not be real."]}, "run_times": {"this_property": ["HSE06 single point with band energies (10 atoms, 81 k-points, bands at 16 k-points, spin-polarised): 2.6 min on 16 vCPUs (AMD EPYC)."]}}